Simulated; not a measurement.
{"material": "amorphous Si₄₅H₂₈N₂₇ at 1.981 g/cm³", "family": "covalent amorphous films", "design": {"base": "Si", "second": "H", "second_percent": 28, "third": "N", "third_percent": 27, "fourth": null, "fourth_percent": 0, "packing": 80}, "nominal_atomic_percent": {"H": 28.0, "N": 27.0, "Si": 45.0}, "method": "Learned potentials (NEPs) cooled 6 melts of about 124 atoms (starting temperature 3100 to 3500 K) at 6.7 to 31 K/ps, at the design's density. Of several coolings of each, the amorphous one of lowest energy was annealed by the learned potential PET-MAD. The amorphous ones were 6 from NEP89. r²SCAN+rVV10 then relaxed each glass's atoms at 0 K. Springs hindered gas molecules from forming while it was hot, and where there is Si they also hinder any O from bonding to C or H. The density is an input. So fast a quench leaves far more dangling bonds than a real film has, and the composition may really crystallise or unmix. VASP then calculated the cells in r²SCAN+rVV10 at one k-point, without spin. A cell counts as relaxed if no force is over 0.15 eV/Å. A learned potential proposes how the ions follow a strain or a field, and directions in which it slides are pinned. That can leave one cell's modulus a fifth too high. The moduli are Voigt's averages, an upper bound. Neighbours are counted within 0.4 Å of the sum of their covalent radii but not across four-membered rings, and their means are over the atoms other than hydrogen. The mean bond length averages each kind of bond's median, and leaves out bonds to hydrogen. The formation energy is from the elements' crystals and molecules, whose runs had their own cutoff and k-meshes, with no correction. The electrons' responses are plain r²SCAN's. The spectrum is of independent electrons on a finer mesh, with the empty bands raised by HSE06's shift. The index is at 633 nm, from ε∞ in a finite field, with that spectrum's dispersion. A defect's absorption can pull a cell's index below √ε∞.", "check_against_measurements": {"summary": "Against measurements on deposited films, at their measured densities, this method's mean error, and its root-mean-square error in a change, were: Young's modulus 15% high and 31% (9 cases, and 4 with no value); index 31% high and 76% (10 cases, and 7 with no value); dielectric constant κ 4% low and 23% (13 cases, and 1 with no value). Over amorphous materials of all sorts, they were 1% high and 2% for 50 bond lengths, and 1% high and 13% for 53 coordination numbers. The index did no better than predicting no change. No formation energy or thermal conductivity was compared.", "properties": {"Young's modulus": {"bar": "missed, with an error in a change of 31%, against a bar of 22% and 143% for predicting no change", "least_change_taken_as_resolved": "37%"}, "dielectric constant κ": {"bar": "missed, with an error in a change of 23%, against a bar of 15% and 40% for predicting no change", "least_change_taken_as_resolved": "27%"}, "mean bond length": {"bar": "missed, with an error in a change of 2.7% among films, against a bar of 2% and 22% for predicting no change", "least_change_taken_as_resolved": "4%"}, "mean coordination number": {"bar": "missed, with an error in a change of 13% (15% among films), against a bar of 10% and 69% for predicting no change", "least_change_taken_as_resolved": "17%"}}, "failed": {"refractive index": "an error in a change of 76%, against a bar of 3.5% and 18% for predicting no change"}}, "density_g_per_cm3": {"mean": 1.981, "standard_error": 0.0, "cells": 5}, "youngs_modulus_gpa": {"mean": 80.371, "standard_error": 3.647, "cells": 5}, "mean_coordination": {"mean": 3.578, "standard_error": 0.01, "cells": 5}, "mean_bond_length_angstrom": {"mean": 1.963, "standard_error": 0.006, "cells": 5}, "formation_energy_ev_per_atom": {"mean": -0.409, "standard_error": 0.015, "cells": 5}, "pressure_gpa": {"mean": -1.764, "standard_error": 0.25, "cells": 5}, "reuss_lower_bound_on_youngs_modulus_gpa": 74.086, "neighbours": {"H": {"N": {"number": 0.225, "median_distance_angstrom": 1.017}, "Si": {"number": 0.78, "median_distance_angstrom": 1.485}}, "N": {"H": {"number": 0.234, "median_distance_angstrom": 1.017}, "Si": {"number": 2.766, "median_distance_angstrom": 1.749}}, "Si": {"H": {"number": 0.486, "median_distance_angstrom": 1.485}, "N": {"number": 1.662, "median_distance_angstrom": 1.749}, "Si": {"number": 1.777, "median_distance_angstrom": 2.365}}}, "notes_on_the_results": {"remarks": ["Cell 1 gave no response to a field. Its ε∞ was very uneven or far too large, as a level in the gap can make it, and is left out.", "Cell 3 gave no relaxation. The relaxation stalled.", "Cell 4 gave no response to a field. Its gap in r²SCAN is under 0.25 eV, which is too narrow for a finite field.", "HSE06's highest filled and lowest empty levels at Γ, which may be a defect's, lie 0.98, 1.28, 0.37 eV apart in the cells. It puts the six levels on each side of the gap 0.47 eV further apart, on average, than r²SCAN does."]}, "run_times": ["melt and quenches on learned NEPs in LAMMPS, and an anneal on PET-MAD-S 1.6, 6 runs (123 to 124 atoms): 3,833 to 6,238 s each on 4 vCPUs (AMD EPYC, Intel Xeon).", "r²SCAN+rVV10 relaxation in VASP, 6 runs (123 to 124 atoms): 615 to 3,962 s each on 16 vCPUs (AMD EPYC, Intel Xeon).", "r²SCAN response to a field in VASP, 2 runs (123 to 124 atoms): 1,957 to 2,112 s each on 16 vCPUs (AMD EPYC).", "r²SCAN+rVV10 force constants in VASP, 2 runs (123 to 124 atoms): 532 to 1,060 s each on 16 vCPUs (AMD EPYC, Intel Xeon).", "r²SCAN+rVV10 elastic constants in VASP, 5 runs (123 to 124 atoms): 1,222 to 1,596 s each on 16 vCPUs (AMD EPYC, Intel Xeon).", "HSE06 levels in VASP, 3 runs (123 to 124 atoms): 124 to 145 s each on 16 vCPUs (AMD EPYC, Intel Xeon).", "r²SCAN optical spectrum in VASP, 3 runs (123 to 124 atoms): 456 to 662 s each on 16 vCPUs (AMD EPYC, Intel Xeon).", "r²SCAN response to a field in VASP (again, by damped steps, as the Born charges had missed their sum rule) (123 atoms): 3,498 s on 16 vCPUs (AMD EPYC).", "r²SCAN response to a field in VASP, with no result: 115 s on 16 vCPUs (AMD EPYC)."]}